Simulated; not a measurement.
{"film": "amorphous La₂Hf₂O₇", "guest": "Zr", "charge": "+4", "method": "Plane-wave PAW DFT in our DFT code, at Γ, in fixed periodic cells with one added atom of the guest. Many starts were proposed by a learned potential, and r²SCAN found every structure here, with a cutoff of 330 eV, coarse grids and a held total spin. Energies are single points at those structures, with a free spin and the program's search for lower electronic states, in r²SCAN, r²SCAN+rVV10 and PBEsol at 570 eV, and in HSE06 and DD-PBE0 at 510 eV. (The cutoffs are smooth, and the program's warnings quote their upper ends, 10% higher.) Another method may prefer another site, spin or path than r²SCAN's. DD-PBE0 is PBE0 with 1/ε∞ of exact exchange, here 0.24. A full shell with a wide gap was tested for a magnetic state only in r²SCAN. There is no spin–orbit coupling, and no thermal or zero-point term. A cell's highest filled and lowest empty Kohn–Sham levels are given where they lie at the guest, shifted for its images, which can put them outside the gap.", "cells": "The film is modelled by 6 periodic cells, with no surface, which were chosen from 8 for a low energy and a wide gap. First the learned potential PET-MAD-S 1.6 quenched them from the melt at a median rate of about 80 K/ps, with springs to keep hot anions from pairing. r²SCAN, in an earlier build of our DFT code, then aged each by keeping whichever of over 100 local disturbances lowered it, and r²SCAN+rVV10 relaxed it to zero stress. This record uses 2 of them.", "check_against_measurements": "This film and charge haven't been checked. In the method's main check, which it missed, singly charged ions' barriers in SiO₂ and As₂Se₃ were about a quarter too low. Six looser comparisons were from 56% too low to 31% too high, and four disputed or doubtful measurements were missed by factors of 2 to 9.", "known_errors": "Cells' barriers scatter by a median 21% of their mean. A missed chain leaves a barrier too high, and a missed site too low. Searched twice as hard from another seed, 11 barriers under 2.8 eV moved by a mean of 7% (37% at worst). Higher ones are usually too high: 11 moved by a mean of 12% (39% at worst), mostly downwards. The RPA, at r²SCAN's structures, differed from 113 full shells' barriers by a mean of 4%, and VASP's r²SCAN from 14 barriers by 1%. In cells four times as large, 9 barriers at charge +1 moved by a mean of 1.4%, and 3 other saddles weren't found again. Real films have rarer and deeper traps, and other defects, than a few small cells do.", "film_alone": {"atoms_in_a_cell": {"Hf": 20, "La": 20, "O": 70}, "density_g_per_cm3": 7.73, "r²SCAN_permittivity_at_Γ_as_a_median_of_three_cells": {"static": 21.91, "optical": 4.13}, "gap_at_Γ_eV": {"r²SCAN": 4.1, "r²SCAN+rVV10": 4.03, "PBEsol": 3.6, "HSE06": 5.19, "DD-PBE0": 5.84}}, "definitions": "A cell's barrier is the highest top on the lowest chain of hops found that takes the guest from its lowest site to a site at least 10 Å away, and counts from the lowest site. The search, in r²SCAN, pulled the guest from the low sites in many directions, ran elastic bands between some of them, converged the saddles that mattered, and relaxed to both sides of each. The other methods were run only at the first site and r²SCAN's one or two highest tops, so they can miss their own highest. It's that atom's own barrier, with no field and no other defect. The charge is the whole cell's, and the barrier has no correction for its images. The film's strain energy is that of its atoms as they stand, with the guest taken away, over the untouched film. Its lasting change compares the last site with the first, each emptied and relaxed. Two of the film's atoms count as bonded up to 0.33 Å over their covalent radii's sum, unless both are Si, Ge, B or P and they share two or more N, O or C neighbours. A bond is listed as broken or made only if their distance also changes by over 0.5 Å, and a metal's contacts with metals, Si or Ge aren't listed.", "this_charge's_mean_energy_over_the_stablest_at_mid-gap_eV": {"r²SCAN": 0.0, "HSE06": 0.0}, "mean_barrier_eV": {"r²SCAN": 4.17, "r²SCAN+rVV10": 4.18, "PBEsol": 3.69, "HSE06": 4.15, "DD-PBE0": 4.16}, "methods_spread_percent_of_r²SCAN's": 12, "methods_agree_on_the_cells'_order": true, "rates": {"about": "log₁₀ of the rate a second of such a move, from each method's mean barrier, with an assumed prefactor of 10¹³ a second, no field, and the film and the charge unchanged. An error of 0.2 eV is 1.5 powers of ten at 400 °C.", "100 °C": {"r²SCAN": -43.3, "r²SCAN+rVV10": -43.5, "PBEsol": -36.8, "HSE06": -43.1, "DD-PBE0": -43.2, "r²SCAN's_slowest_and_fastest_cells": [-56.0, -30.8]}, "400 °C": {"r²SCAN": -18.2, "r²SCAN+rVV10": -18.3, "PBEsol": -14.6, "HSE06": -18.1, "DD-PBE0": -18.1, "r²SCAN's_slowest_and_fastest_cells": [-25.2, -11.3]}}, "by_cell": {"cell 1": {"search": "12 paths that a learned potential proposed, 244 pulls and 13 bands met 160 sites and 54 converged saddles, in 15,073 force calls, of which the last 4,872 gained little or nothing.", "barrier_eV": {"r²SCAN": 3.24, "r²SCAN+rVV10": 3.24, "PBEsol": 2.97, "HSE06": 3.36, "DD-PBE0": 3.36}, "r²SCAN": {"lowest_site": {"film's_bonds_changed": {"broken": {"Hf–O": 1, "La–O": 4}, "made": {"La–O": 5}}, "neighbours_Å": "O 1.97, O 2.01, O 2.05, O 2.06, O 2.15", "guest's_Bader_charge_e": 2.57, "cell's_moment_μB": 0, "film's_strain_energy_eV": 8.92, "atoms_within_3.6_Å_of_the_guest_xyz": "O 0.59 1.57 -1.04; O 1.10 -1.66 0.27; O -1.66 0.81 0.90; O -1.43 -0.40 -1.43; O 1.15 0.48 1.75; O -1.96 -2.27 0.63; O 3.00 -0.08 -0.60; Hf -3.00 -0.64 -0.10; Hf 2.74 -0.78 1.34; La 0.94 2.84 1.47; La 0.37 -3.19 -1.33; Hf 2.61 1.63 -1.64"}, "highest_top": {"distance_from_the_lowest_site_Å": 10.6, "film's_bonds_changed_since_then": {"broken": {"Hf–O": 2, "La–O": 7}, "made": {"Hf–O": 3, "La–O": 6}}, "neighbours_Å": "O 1.97, O 2.01, O 2.04, O 2.06, O 2.34, O 2.63", "guest's_Bader_charge_e": 2.56, "cell's_moment_μB": 0, "film's_strain_energy_eV": 11.97, "atoms_within_3.6_Å_of_the_guest_xyz": "O 1.58 0.60 -1.02; O -0.82 -1.11 1.46; O -0.58 -1.60 -1.12; O -0.21 1.49 1.40; O -1.94 0.79 -1.05; O 1.98 -0.99 1.42; Hf -2.01 -2.28 0.23; La 0.47 -0.36 -3.13; Hf -1.06 0.10 3.08; La 2.28 1.18 2.14; La -2.27 2.55 0.53"}, "hops": [{"top_eV": 2.37, "neighbours_at_the_top_Å": "O 1.98, O 2.01, O 2.06, O 2.09, O 2.16", "next_site_eV": 1.23, "neighbours_there_Å": "O 1.96, O 2.01, O 2.02, O 2.03, O 2.33", "guest_moves_Å": 3.6, "film's_largest_move_Å": 2.2, "lesser_sites_passed": 3}, {"top_eV": 2.92, "neighbours_at_the_top_Å": "O 1.94, O 1.94, O 1.94, O 2.10", "next_site_eV": 0.45, "neighbours_there_Å": "O 1.96, O 1.98, O 2.03, O 2.15, O 2.21, La 3.46", "guest_moves_Å": 2.8, "film's_largest_move_Å": 2.3, "lesser_sites_passed": 2}, {"top_eV": 2.65, "neighbours_at_the_top_Å": "O 1.96, O 1.97, O 2.00, O 2.15, O 2.71, O 2.71", "next_site_eV": 1.16, "neighbours_there_Å": "O 1.95, O 1.96, O 2.04, O 2.21, O 2.22", "guest_moves_Å": 4.9, "film's_largest_move_Å": 1.7, "lesser_sites_passed": 5}, {"top_eV": 1.89, "neighbours_at_the_top_Å": "O 1.96, O 1.98, O 2.06, O 2.19, O 2.37, O 2.78", "next_site_eV": 1.26, "neighbours_there_Å": "O 1.96, O 2.05, O 2.06, O 2.07, O 2.19", "guest_moves_Å": 0.4, "film's_largest_move_Å": 2.0}, {"top_eV": 2.95, "neighbours_at_the_top_Å": "O 1.97, O 1.98, O 2.07, O 2.11, O 2.40, O 2.80", "next_site_eV": 1.62, "neighbours_there_Å": "O 1.96, O 2.00, O 2.14, O 2.14, O 2.16, O 2.28", "guest_moves_Å": 1.9, "film's_largest_move_Å": 1.6, "lesser_sites_passed": 1}, {"top_eV": 3.24, "neighbours_at_the_top_Å": "O 1.97, O 2.01, O 2.04, O 2.06, O 2.34, O 2.63", "next_site_eV": 2.35, "neighbours_there_Å": "O 1.99, O 2.00, O 2.01, O 2.04, O 2.06", "guest_moves_Å": 2.1, "film's_largest_move_Å": 1.5}], "film's_bonds_changed_at_the_end": {"broken": {"Hf–O": 2, "La–O": 7}, "made": {"Hf–O": 3, "La–O": 6}}, "lasting_change_in_the_film_eV": 0.58}}, "cell 2": {"search": "5 paths that a learned potential proposed, 313 pulls and 11 bands met 213 sites and 32 converged saddles, in 18,724 force calls, of which the last 9,337 gained little or nothing.", "barrier_eV": {"r²SCAN": 5.11, "r²SCAN+rVV10": 5.12, "PBEsol": 4.4, "HSE06": 4.94, "DD-PBE0": 4.97}, "r²SCAN": {"lowest_site": {"film's_bonds_changed": {"broken": {"Hf–O": 6, "La–O": 16}, "made": {"Hf–O": 5, "La–O": 15}}, "neighbours_Å": "O 2.07, O 2.09, O 2.10, O 2.11, O 2.23, O 2.42, O 2.97", "guest's_Bader_charge_e": 2.62, "cell's_moment_μB": 0, "film's_strain_energy_eV": 9.98, "atoms_within_3.6_Å_of_the_guest_xyz": "O 0.79 -1.90 0.26; O 0.41 1.42 1.48; O -1.93 0.12 -0.82; O -1.26 -0.78 1.50; O 2.01 0.77 -0.58; O 0.57 -0.74 -2.24; O 0.22 2.23 -1.95; Hf -3.11 0.02 1.04; Hf 1.74 0.99 -2.60; O 2.60 -0.36 2.06; Hf 1.34 -2.61 -1.60; Hf 1.16 0.60 3.16; O -0.77 -2.97 -1.65"}, "highest_top": {"distance_from_the_lowest_site_Å": 1.8, "film's_bonds_changed_since_then": {"broken": {"Hf–O": 2, "La–O": 16}, "made": {"Hf–O": 5, "La–O": 10}}, "neighbours_Å": "O 1.95, O 1.97, O 2.00, O 2.10, O 2.18", "guest's_Bader_charge_e": 2.53, "cell's_moment_μB": 0, "lowest_empty_level": {"over_the_film's_valence_edge_eV": 2.79, "share_on_the_guest": 0.44}, "film's_strain_energy_eV": 11.21, "atoms_within_3.6_Å_of_the_guest_xyz": "O 0.65 -0.72 -1.70; O -0.93 1.46 0.93; O 0.62 -0.50 1.84; O -0.69 -1.98 0.11; O 1.47 1.43 -0.74; Hf -1.27 0.30 2.68; O -1.42 1.53 -2.27; La 3.07 -0.41 -0.71; Hf -0.30 -2.66 -1.75; Hf 0.10 0.59 -3.24; La 0.87 3.22 0.57"}, "hops": [{"top_eV": 5.11, "neighbours_at_the_top_Å": "O 1.95, O 1.97, O 2.00, O 2.10, O 2.18", "next_site_eV": 2.86, "neighbours_there_Å": "O 1.95, O 1.99, O 2.01, O 2.06, O 2.13", "guest_moves_Å": 2.2, "film's_largest_move_Å": 1.9, "lesser_sites_passed": 2}, {"top_eV": 4.12, "neighbours_at_the_top_Å": "O 2.01, O 2.04, O 2.09, O 2.15, O 2.17, O 2.25, O 2.65, La 2.94", "next_site_eV": 2.55, "neighbours_there_Å": "O 2.02, O 2.03, O 2.10, O 2.11, O 2.12, O 2.23", "guest_moves_Å": 2.9, "film's_largest_move_Å": 1.9, "lesser_sites_passed": 2}, {"top_eV": 3.96, "neighbours_at_the_top_Å": "O 1.96, O 2.00, O 2.03, O 2.03, O 2.10", "next_site_eV": 1.07, "neighbours_there_Å": "O 2.00, O 2.07, O 2.08, O 2.14, O 2.15, O 2.17", "guest_moves_Å": 2.9, "film's_largest_move_Å": 2.2, "lesser_sites_passed": 2}, {"top_eV": 3.28, "neighbours_at_the_top_Å": "O 1.94, O 1.95, O 2.00, O 2.05, O 2.76", "next_site_eV": 1.08, "neighbours_there_Å": "O 1.93, O 2.02, O 2.03, O 2.11, O 2.51, O 2.88", "guest_moves_Å": 2.4, "film's_largest_move_Å": 2.3, "lesser_sites_passed": 3}, {"top_eV": 3.31, "neighbours_at_the_top_Å": "O 1.95, O 1.99, O 2.02, O 2.12, O 2.27", "next_site_eV": 0.25, "neighbours_there_Å": "O 1.97, O 2.06, O 2.07, O 2.08, O 2.14", "guest_moves_Å": 2.8, "film's_largest_move_Å": 2.3, "lesser_sites_passed": 7}, {"top_eV": 4.06, "neighbours_at_the_top_Å": "O 1.93, O 2.00, O 2.07, O 2.14, O 2.28, O 2.83, La 2.98", "next_site_eV": 2.02, "neighbours_there_Å": "O 1.95, O 2.01, O 2.07, O 2.10, O 2.12, O 2.84, O 2.95", "guest_moves_Å": 4.4, "film's_largest_move_Å": 1.4, "lesser_sites_passed": 3}], "film's_bonds_changed_at_the_end": {"broken": {"Hf–O": 5, "La–O": 22}, "made": {"Hf–O": 7, "La–O": 17}}, "lasting_change_in_the_film_eV": -1.27}}}, "run_times": ["further relaxations at one charge, in r²SCAN at the searches' cutoff, in our DFT code, 2 runs (111 atoms): 104 to 138 s each on one H100.", "a stretch of the search for hops, in r²SCAN at the searches' cutoff, in our DFT code, 5 runs (111 atoms): 551 to 1,264 s each on one H100.", "searches for saddles and their ends with a learned potential, and not DFT, 4 runs (111 atoms): 442 to 724 s each on one shared H100.", "saddles from proposed paths, in r²SCAN at the searches' cutoff, in our DFT code, 2 runs (111 atoms): 231 to 389 s each on one H100.", "bands that could complete a lower chain, in r²SCAN at the searches' cutoff, in our DFT code (111 atoms): 65 s on one H100.", "single points in r²SCAN, with the search for lower states, in our DFT code, 8 runs (110 to 111 atoms): 336 to 1,030 s each on 8 vCPUs (AMD EPYC 9755).", "single points in r²SCAN, then r²SCAN+rVV10, then PBEsol, with the search for lower states, in our DFT code, 4 runs (111 atoms): 210 to 306 s each on 8 vCPUs (AMD EPYC 9755).", "single points in HSE06, then DD-PBE0, with the search for lower states, in our DFT code, 4 runs (111 atoms): 20 to 38 s each on one H100.", "relaxations of the film with the guest taken out, in r²SCAN at the searches' cutoff, in our DFT code, 2 runs (110 atoms): 869 to 1,170 s each on 4 vCPUs (AMD EPYC 9755)."]}